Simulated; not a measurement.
{"formula": "Ni2RhZn4", "space_group": "I4/mmm", "property": "electric field gradients and quadrupole couplings", "method": {"name": "r²SCAN", "program": "our DFT code", "known_error": "In our tests on 74 crystals, 83 quadrupole couplings of various elements lay typically 10% from the measured ones, and within 25% four times in five, though small ones can be far off."}, "notes": ["The gradients are for atoms at rest. Vzz is the tensor's principal value of largest size. A coupling is the size of eQVzz/h, for the isotope's tabulated quadrupole moment Q (Stone, IAEA, INDC(NDS)-0833, 2021).", "The gradient at Ni is less sure than the known error says. In our repeats of gradients over 0.3 × 10²¹ V/m² that passed our other checks, our DFT code's and VASP's sizes differed by over a quarter at 17 of 48 sites of Ni and 12 of 44 of Ir, against 4% of all others."], "caution": "Some of these results are doubtful; see the notes after them.", "values": {"sites": {"Ni": {"Vzz_1e21_V_per_m2": -1.41, "asymmetry": 0.48, "isotope": "61Ni", "quadrupole_coupling_size_MHz": 5.54, "highest_NQR_line_MHz": 2.87}, "Rh": {"Vzz_1e21_V_per_m2": 2.39, "asymmetry": 0.0}, "Zn": {"Vzz_1e21_V_per_m2": 7.54, "asymmetry": 0.64, "Vzz_axis": "at 67° to its shortest bond (to Ni)", "isotope": "67Zn", "quadrupole_coupling_size_MHz": 22.2, "highest_NQR_line_MHz": 6.24}}}, "structure": {"cell": {"a": 5.706, "c": 5.845}, "sites": [["Ni", "4c", 0, 0.5, 0], ["Rh", "2a", 0, 0, 0], ["Zn", "8f", 0.25, 0.25, 0.25]], "relaxed_in": "r²SCAN", "starting_structure": "a calculated one from the Alexandria database"}, "ground_state": {"method": "r²SCAN", "program": "our DFT code", "energy_above_hull_meV_per_atom": 57, "magnetic_order": "none"}, "notes_on_the_results": {"notes": ["At Ni and Rh, a coarser mesh of k-points may change the gradient by up to a quarter, or by 0.04 × 10²¹ V/m² where it is small."]}, "run_times": {"this_property": ["Our DFT code, r²SCAN single point with electric field gradients (7 atoms, 4,000 k-points): 13 s on 16 vCPUs (AMD EPYC).", "Our DFT code, r²SCAN single point with electric field gradients (7 atoms, 1,944 k-points): 29 s on 4 vCPUs (AMD EPYC).", "Together these used 5.4 vCPU-minutes."]}}